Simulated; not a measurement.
{"material": "amorphous Si₅₀Sr₄₀Ca₁₀ oxynitride with 35% N", "family": "silicate glasses and oxynitrides", "design": {"base": "Si", "second": "Sr", "second_percent": 40, "third": "Ca", "third_percent": 10, "fourth": null, "fourth_percent": 0, "nitrogen": 35}, "nominal_atomic_percent": {"Ca": 4.39, "N": 19.63, "O": 36.45, "Si": 21.96, "Sr": 17.57}, "method": "One cell of this glass, which learned potentials quenched from the melt and DFT then relaxed. One cell's values scatter about the glass's. Springs kept the hot anions from pairing. So fast a quench leaves more disorder than a real glass has, and the composition may really crystallise or unmix. VASP then calculated the cells in r²SCAN+rVV10 at one k-point, without spin. A cell counts as relaxed if no force is over 0.15 eV/Å. A learned potential proposes how the ions follow a strain or a field, and directions in which it slides are pinned. That can leave one cell's modulus a fifth too high. The moduli are Voigt's averages, an upper bound. Neighbours are counted within 1.32 times the cation's usual distance to its three nearest anions, and their means are over the cations. The mean bond length averages each kind of bond's median. The formation energy is from the elements' crystals and molecules, whose runs had their own cutoff and k-meshes, with no correction. The electrons' responses are plain r²SCAN's. The spectrum is of independent electrons on a finer mesh, with the empty bands raised by HSE06's shift. Tauc's line is fitted where α is 30,000 to 200,000 per cm, and no gap is given where it ends well below the cells' lowest transitions. The index is at 633 nm, from ε∞ in a finite field, with that spectrum's dispersion.", "check_against_measurements": {"summary": "Against measurements on dense films and bulk glasses of oxides and oxynitrides, this method's mean error, and its root-mean-square error in a change, were: density 1% low and 5% (45 cases); Young's modulus 18% low and 21% (29 cases); index 1% high and 3% (34 cases); dielectric constant κ 3% low and 37% (76 cases); Tauc gap 13% low and 23% (31 cases, and 1 with no value). Over amorphous materials of all sorts, they were 1% high and 2% for 50 bond lengths, and 1% high and 13% for 53 coordination numbers. No formation energy or thermal conductivity was compared.", "properties": {"density": {"bar": "met", "least_change_taken_as_resolved": "12%"}, "Young's modulus": {"bar": "missed, with an error in a change of 21% (23% among films), against a bar of 11% and 64% for predicting no change", "least_change_taken_as_resolved": "26%"}, "refractive index": {"bar": "missed, with an error in a change of 4.1% among films, against a bar of 3.5% and 19% for predicting no change", "least_change_taken_as_resolved": "7%"}, "dielectric constant κ": {"bar": "missed, with an error in a change of 37% (45% among films), against a bar of 15% and 90% for predicting no change", "least_change_taken_as_resolved": "45%"}, "Tauc gap": {"bar": "missed, with an error in a change of 23%, against a bar of 9% and 39% for predicting no change", "least_change_taken_as_resolved": "26%"}, "mean bond length": {"bar": "missed, with an error in a change of 2.7% among films, against a bar of 2% and 22% for predicting no change", "least_change_taken_as_resolved": "4%"}, "mean coordination number": {"bar": "missed, with an error in a change of 13% (15% among films), against a bar of 10% and 69% for predicting no change", "least_change_taken_as_resolved": "17%"}}}, "atoms_in_the_cell": {"Ca": 5, "N": 20, "O": 36, "Si": 22, "Sr": 17}, "density_g_per_cm3": 3.679, "mean_coordination": 5.25, "mean_bond_length_angstrom": 2.232, "formation_energy_ev_per_atom": -2.501, "failures": ["It gave no elastic constants. They came out unstable, which this method's noise can cause."], "structure_from_the_learned_potential": {"cubic_cell_side_angstrom": 11.288, "positions_angstrom": {"Ca": [[4.314, 7.85, 9.03], [5.758, 6.07, 3.315], [2.891, 8.832, 3.476], [3.476, 10.937, 9.21], [3.196, 4.159, 5.15]], "N": [[2.083, 8.154, 1.382], [6.744, 8.413, 3.399], [0.173, 9.979, 6.718], [7.884, 1.288, 1.418], [3.941, 4.872, 2.634], [4.828, 9.642, 7.561], [3.32, 0.357, 6.367], [6.546, 10.081, 1.092], [3.993, 0.247, 1.478], [8.435, 4.973, 8.524], [2.238, 2.942, 7.211], [4.705, 2.437, 3.822], [7.151, 8.753, 6.031], [1.383, 3.693, 3.555], [3.1, 2.832, 1.445], [7.78, 3.572, 10.88], [2.627, 8.706, 6.033], [4.13, 9.433, 10.866], [0.948, 6.919, 10.382], [4.88, 7.179, 5.118]], "O": [[5.957, 3.303, 1.538], [7.174, 2.489, 8.364], [1.407, 0.452, 8.224], [0.817, 1.117, 5.701], [5.429, 0.417, 10.326], [4.752, 9.839, 4.806], [5.217, 3.678, 6.178], [7.475, 10.27, 8.305], [9.885, 7.785, 9.342], [1.469, 5.356, 1.335], [0.787, 7.624, 7.804], [9.102, 5.635, 4.17], [11.174, 7.819, 5.309], [4.657, 8.142, 1.884], [6.935, 7.264, 0.889], [5.788, 4.507, 9.17], [10.892, 7.176, 1.472], [10.824, 5.209, 7.259], [9.066, 10.513, 11.245], [8.473, 3.866, 2.178], [6.888, 4.17, 4.306], [0.994, 10.394, 3.994], [9.288, 2.96, 4.516], [1.216, 0.823, 1.234], [10.069, 2.749, 7.752], [2.271, 6.231, 5.181], [6.762, 1.586, 5.26], [6.521, 7.792, 8.473], [10.146, 0.219, 8.727], [2.713, 1.417, 10.41], [3.811, 6.812, 10.949], [3.677, 6.387, 7.416], [9.903, 11.259, 4.909], [9.109, 10.417, 2.46], [0.58, 9.595, 9.464], [10.902, 4.262, 9.696]], "Si": [[2.05, 1.326, 6.886], [3.4, 7.093, 5.96], [0.138, 10.939, 5.269], [0.208, 7.953, 9.35], [2.321, 4.234, 2.245], [8.497, 4.182, 3.843], [1.087, 6.902, 0.769], [3.858, 10.063, 6.264], [2.769, 1.267, 0.74], [5.93, 8.519, 4.879], [8.156, 10.909, 1.248], [4.522, 3.268, 2.368], [4.995, 10.758, 0.301], [7.334, 3.865, 9.248], [0.119, 10.682, 8.276], [9.982, 4.262, 8.312], [0.918, 8.47, 6.379], [6.304, 8.481, 1.79], [7.534, 2.91, 1.114], [3.587, 8.15, 0.556], [6.502, 9.213, 7.556], [5.912, 2.894, 4.942]], "Sr": [[0.365, 2.013, 9.807], [6.154, 5.749, 7.057], [4.737, 2.422, 8.195], [5.457, 5.272, 0.104], [5.946, 0.272, 3.345], [7.861, 8.682, 10.24], [2.448, 1.211, 3.648], [0.028, 3.446, 5.727], [9.583, 5.598, 11.159], [9.059, 8.904, 4.242], [8.583, 1.117, 6.711], [0.22, 6.066, 3.652], [9.332, 7.041, 7.108], [10.112, 1.476, 2.852], [7.822, 0.816, 9.863], [1.696, 5.265, 8.508], [0.072, 9.852, 1.043]]}}, "structure_relaxed_by_dft": {"cubic_cell_side_angstrom": 11.261, "positions_angstrom": {"Ca": [[4.353, 7.783, 8.993], [5.773, 6.052, 3.279], [2.882, 8.786, 3.469], [3.472, 10.888, 9.151], [3.196, 4.134, 5.162]], "N": [[2.077, 8.153, 1.37], [6.724, 8.387, 3.369], [0.198, 9.943, 6.707], [7.869, 1.303, 1.395], [3.925, 4.873, 2.642], [4.817, 9.579, 7.532], [3.307, 0.336, 6.359], [6.526, 10.067, 1.071], [3.993, 0.266, 1.442], [8.42, 4.979, 8.513], [2.239, 2.946, 7.169], [4.681, 2.416, 3.817], [7.144, 8.737, 5.992], [1.377, 3.663, 3.558], [3.1, 2.85, 1.433], [7.756, 3.599, 10.865], [2.629, 8.663, 6.004], [4.134, 9.402, 10.817], [0.887, 6.885, 10.389], [4.869, 7.145, 5.073]], "O": [[5.96, 3.332, 1.569], [7.133, 2.51, 8.35], [1.401, 0.475, 8.211], [0.814, 1.105, 5.678], [5.429, 0.409, 10.262], [4.737, 9.801, 4.783], [5.201, 3.622, 6.193], [7.447, 10.268, 8.27], [9.863, 7.814, 9.292], [1.438, 5.357, 1.359], [0.822, 7.592, 7.805], [9.026, 5.657, 4.194], [11.144, 7.779, 5.317], [4.646, 8.113, 1.854], [6.929, 7.245, 0.863], [5.769, 4.544, 9.154], [10.848, 7.197, 1.524], [10.819, 5.199, 7.284], [9.058, 10.492, 11.223], [8.464, 3.864, 2.201], [6.847, 4.153, 4.315], [0.988, 10.349, 3.972], [9.262, 2.978, 4.548], [1.213, 0.861, 1.148], [10.031, 2.734, 7.746], [2.256, 6.196, 5.157], [6.772, 1.555, 5.209], [6.542, 7.762, 8.425], [10.121, 0.201, 8.716], [2.773, 1.462, 10.338], [3.774, 6.783, 10.898], [3.686, 6.342, 7.378], [9.871, 11.212, 4.901], [9.045, 10.407, 2.472], [0.631, 9.576, 9.441], [10.855, 4.224, 9.72]], "Si": [[2.046, 1.323, 6.865], [3.398, 7.057, 5.926], [0.136, 10.895, 5.259], [0.216, 7.941, 9.335], [2.309, 4.233, 2.252], [8.457, 4.186, 3.865], [1.061, 6.905, 0.796], [3.843, 10.02, 6.246], [2.788, 1.299, 0.699], [5.917, 8.492, 4.851], [8.127, 10.894, 1.234], [4.512, 3.272, 2.376], [4.985, 10.736, 0.272], [7.313, 3.884, 9.232], [0.134, 10.656, 8.257], [9.958, 4.244, 8.32], [0.933, 8.43, 6.37], [6.291, 8.467, 1.764], [7.523, 2.927, 1.118], [3.569, 8.131, 0.533], [6.495, 9.192, 7.515], [5.887, 2.855, 4.941]], "Sr": [[0.358, 1.982, 9.849], [6.163, 5.705, 7.004], [4.683, 2.451, 8.281], [5.449, 5.282, 0.11], [5.942, 0.241, 3.338], [7.844, 8.686, 10.195], [2.429, 1.202, 3.6], [0.038, 3.445, 5.748], [9.555, 5.638, 11.136], [9.051, 8.824, 4.19], [8.551, 1.087, 6.705], [0.191, 6.025, 3.668], [9.3, 7.025, 7.087], [10.039, 1.472, 2.893], [7.824, 0.844, 9.836], [1.703, 5.244, 8.528], [0.067, 9.853, 1.054]]}}, "run_times": ["melt and quench on the learned potential PET-MAD-S 1.6 (with VASP's single points, to correct its pressure), 6 runs (100 to 103 atoms): 5,651 to 7,016 s each on 4 vCPUs (AMD EPYC, Intel Xeon).", "r²SCAN+rVV10 relaxation in VASP, 6 runs (100 to 103 atoms): 254 to 3,477 s each on 16 vCPUs (AMD EPYC, Intel Xeon).", "r²SCAN response to a field in VASP, 4 runs (100 to 103 atoms): 1,003 to 1,655 s each on 16 vCPUs (AMD EPYC, Intel Xeon).", "r²SCAN+rVV10 force constants in VASP, 4 runs (100 to 103 atoms): 551 to 1,159 s each on 16 vCPUs (AMD EPYC).", "r²SCAN+rVV10 elastic constants in VASP, 5 runs (100 to 103 atoms): 828 to 1,629 s each on 16 vCPUs (AMD EPYC, Intel Xeon).", "HSE06 levels in VASP, 4 runs (100 to 103 atoms): 247 to 321 s each on 16 vCPUs (AMD EPYC).", "r²SCAN optical spectrum in VASP, 4 runs (100 to 103 atoms): 569 to 967 s each on 16 vCPUs (AMD EPYC).", "r²SCAN+rVV10 elastic constants in VASP, with no result: 1,439 s on 16 vCPUs (Intel Xeon)."]}